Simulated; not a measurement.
{"formula": "TiMoB2", "space_group": "Pmc2_1", "property": "optical response and colour of a metal", "method": {"name": "r²SCAN", "program": "dft", "known_error": "In our tests on 21 metals, its reflectance near 633 nm missed the measured one by 4 percentage points in the median, but by 19 to 28 in copper, TiN and AuAl₂, and in an earlier test by 38 in VN."}, "notes": ["The spectrum is that of independent particles, without local fields or spin–orbit coupling. The free electrons' damping isn't calculated, but taken as 0.1 eV. The transitions between bands are smeared by 0.1 eV, and their lifetimes, which would smooth peaks and dips, are left out.", "A reflectance is a flat surface's at normal incidence, and the colour is that of its mirror reflection in daylight. They and ε are means over polarisations. The film is free-standing and has that mean ε, and the sunlight is AM1.5G. The sphere is far smaller than the wavelength, and a value for a range is a mean over photon energy.", "The lowest plasmon is taken as the first energy at which ε₁ rises through zero with an ε₂ under 2, or under 5 if that zero is sharp. The strongest peak of energy loss can lie far higher. Over 8 eV ε₁ often grazes zero, so the plasmon can be many eV wide, and another zero could have counted. Its energy hasn't been tested against measurement."], "caution": "The crystal's structure or ground state is in some doubt; see the notes after the results.", "values": {"unscreened_plasma_energy_of_free_electrons_eV": 2.89, "least_unscreened_plasma_energy_over_polarisations_eV": 2.62, "polarisation_of_plasmon_and_onset": "along c", "lowest_plasmon_eV": 22.86, "interband_onset_eV": null, "reflectance_percent": {"450 nm": 47, "550 nm": 52, "633 nm": 56, "650 nm": 56}, "permittivity_at_633_nm": {"ε1": 3.4, "ε2": 25}, "interband_ε2": {"0.5 eV": 49, "0.75 eV": 52, "1 eV": 44, "1.25 eV": 32, "1.5 eV": 30, "2 eV": 24, "3 eV": 17, "5 eV": 13}, "colour_CIELAB": {"L*": 77, "a*": 2, "b*": 5, "C*": 5}, "sunlight_absorbed_by_an_opaque_piece_percent": 44, "daylight_through_a_10_nm_film_percent": 21, "width_of_hyperbolic_range_eV": 0.0, "absorption_of_a_small_sphere_in_water_um2_per_um3": {"400 to 700 nm": 12, "700 to 1350 nm": 4.0}, "mean_interband_ε2_from_800_to_2500_nm": 41}, "structure": {"cell": {"a": 3.083, "b": 4.513, "c": 5.911}, "sites": [["Ti", "2a", 0, 0.1312, 0], ["Mo", "2b", 0.5, 0.3745, 0.3473], ["B", "2a", 0, 0.3487, 0.6401], ["B", "2b", 0.5, 0.1447, 0.7038]], "relaxed_in": "r²SCAN", "starting_structure": "a calculated one from the Alexandria database"}, "ground_state": {"method": "r²SCAN", "program": "dft", "energy_above_hull_meV_per_atom": 7, "magnetic_order": "none"}, "notes_on_the_results": {"notes": ["The free electrons' plasma energy is 2.89 eV (2.6 along a, 2.9 along b and 3.2 along c). The plasmon is given for light polarised along c, where the crystal conducts best. That polarisation's ε₁ first rises through zero at 0.49 eV, but with an ε₂ of 52 that is too damped to count as a plasmon. The lowest zero that is sharp, or has little loss, is the plasmon at 22.86 eV.", "For light polarised along c, the ε₂ of the transitions between bands is already over 1 at 0.3 eV, the lowest energy that is looked at, so no onset is given. A clear window, in which it stays under 1 just above the plasmon, is looked for only where the plasmon lies under 5 eV.", "At 633 nm, by axis, ε is −0.43 + 22i along a, 1.6 + 24i along b and 9.2 + 28i along c.", "The absorption of a small sphere of it in water has no strong, clear peak between 0.5 and 5 eV, but rises to 40 μm² per μm³ by 5 eV. The sphere's plasmon needs ε₁ near −3.5 and a small ε₂.", "From 3.84 eV to 5.17 eV, ε₁ is negative for one polarisation and positive for another, and that is the widest of several such stretches. But to count as hyperbolic it has to be larger in size than ε₂ in both, and no such range is 0.05 eV wide. Within that stretch it comes nearest at 4.36 eV, where ε is 5.1 + 15i along a, −0.06 + 14i along b and −2.7 + 14i along c.", "The remaining notes are on the crystal's structure and ground state.", "The crystal lies 7 meV per atom above another structure of this formula, one from the Materials Project in space group Amm2."]}, "run_times": {"this_property": ["r²SCAN single point with independent-particle optics (8 atoms, 700 k-points, 350-point k-mesh for the optics, 82 bands, k·p interpolation between the k-points): 50 s on 4 vCPUs (AMD EPYC)."]}}